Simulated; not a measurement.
{"formula": "Pb3Mg3(TeO6)(PO4)2", "space_group": "P321", "property": "band gap under pressure", "method": {"name": "r²SCAN, from cells of slightly less and more volume with the shape and atoms relaxed, at 0 K", "program": "dft", "known_error": "In our tests of r²SCAN on nine mostly stiff crystals without moments, the gap's dE/d ln V was on average 1.0 eV from the measured one and its dE/dP 7 meV per GPa, though a soft crystal's error per GPa can be many times that."}, "notes": ["The slopes leave out spin–orbit coupling, which can change them.", "The remaining notes are on the crystal's structure and ground state.", "The gap in r²SCAN is typically 20 to 30% too narrow, by our tests.", "With spin–orbit coupling a gap in r²SCAN is usually too narrow, so it needn't be nearer the real one than the gap without."], "caution": "Some of these results are doubtful; see the notes after them.", "values": {"gap_slope_with_pressure_meV_per_GPa": 4.1, "gap_slope_with_log_volume_eV": -0.32, "least_direct_gap_slope_with_log_volume_eV": -1.48, "hydrostatic_bulk_modulus_GPa": 77.7}, "structure": {"cell": {"a": 8.426, "c": 5.217}, "sites": [["Pb", "3e", 0.4026, 0, 0], ["Mg", "3f", 0.7493, 0, 0.5], ["P", "2d", "1/3", "2/3", 0.5472], ["Te", "1a", 0, 0, 0], ["O", "2d", "1/3", "2/3", 0.2542], ["O", "6g", 0.0878, 0.213, 0.2147], ["O", "6g", 0.1954, 0.7199, 0.6576]], "relaxed_in": "r²SCAN", "starting_structure": "a measured one from the Crystallography Open Database"}, "ground_state": {"method": "r²SCAN", "program": "dft", "energy_above_hull_meV_per_atom": 0, "band_gap_eV": 3.91, "band_gap_with_spin_orbit_eV": 3.65, "magnetic_order": "none"}, "notes_on_the_results": {"notes": ["With 2% less and more volume (steps of 0.02 in ln V), and the shape and atoms relaxed, the pressure changes by +1.63 and −1.48 GPa, which is a bulk modulus of 77.7 GPa. Each 1% of volume changes a by 0.38% and c by 0.24%.", "The r²SCAN gap changes by +4 meV when squeezed and by −9 meV when stretched, so dE/d ln V is −0.32 eV and dE/dP is 4.1 meV per GPa. The two sides differ, so that slope is rough.", "The least direct gap changes by +26 meV when squeezed and by −33 meV when stretched, so its dE/d ln V is −1.48 eV and its dE/dP is 19.1 meV per GPa.", "A slope of under 1 eV in the volume is within the method's error, so even its sign is unsure."]}, "run_times": {"this_property": ["r²SCAN relaxation in a fixed cell, 5 runs (23 atoms, 175 k-points): from 20 s (1 step) to 62 s (5 steps) on 16 vCPUs (AMD EPYC), summing to 3.0 min.", "r²SCAN single point with band energies, 3 runs (23 atoms, 36 k-points, bands at 18 k-points): 40 to 47 s each on 4 vCPUs (AMD EPYC), summing to 2.1 min.", "Together these used 57 vCPU-minutes."]}}